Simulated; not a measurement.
{"formula": "La5MgRe3O16", "space_group": "P-1", "property": "effective masses", "method": {"name": "r²SCAN without spin–orbit coupling or phonons, as the bare bands' conductivity masses, averaged over each edge's carriers at 300 K", "program": "The DFT code and BoltzTraP2 26.3.1", "known_error": "We have no test on magnets or on bands as narrow as its electrons' and holes', whose masses depend strongly on the functional, and whose real carriers often hop as small polarons."}, "notes": ["A carrier's mass is the harmonic mean over directions.", "The distance to the next band is the least at one k-point, among the states within 0.1 eV of the edge.", "Spin–orbit coupling on its heavy atoms can change the masses markedly.", "The moments are held in their order, which a real crystal may have lost at 300 K. Another order, even of nearly the same energy, can halve or double a heavy mass.", "Values are capped at 50 mₑ. A heavier mass is only rough, and the interpolation's noise can make it far too light.", "The remaining notes are on the crystal's structure and ground state.", "The magnetic orders were compared without spin–orbit coupling, which is strong on Re, and can change which is lowest.", "r²SCAN can choose the wrong magnetic order, or give one to a crystal that really has none."], "caution": "Some of these results are doubtful; see the notes after them.", "values": {"electron_mass_mₑ": 24, "electron_masses_by_direction_mₑ": {"at 15° from [1−10]": 12, "at 11° from [101]": 42, "at 25° from [11−1]": "over 50"}, "electron_density_of_states_mass_mₑ": 15, "effective_density_of_conduction_states_at_300_K_per_cm3": 1.5e+21, "distance_to_the_next_conduction_band_of_its_spin_eV": 0.0, "hole_mass_mₑ": 24, "hole_masses_by_direction_mₑ": {"at 25° from [1−1−1]": 17, "at 13° from [1−11]": 18, "at 12° from [110]": "over 50"}, "hole_density_of_states_mass_mₑ": 8.7, "effective_density_of_valence_states_at_300_K_per_cm3": 6.4e+20, "distance_to_the_next_valence_band_of_its_spin_eV": 0.23}, "structure": {"cell": {"a": 5.637, "b": 5.638, "c": 10.17, "alpha": 93.47, "beta": 93.28, "gamma": 90.87}, "sites": [["La", "1a", 0, 0, 0], ["La", "2i", 0.0325, 0.5066, 0.7036], ["La", "2i", 0.4857, 0.9738, 0.3036], ["Mg", "1h", 0.5, 0.5, 0.5], ["Re", "1b", 0, 0, 0.5], ["Re", "2i", 0.4447, 0.4439, 0.105], ["O", "2i", 0.0726, 0.0742, 0.6847], ["O", "2i", 0.1917, 0.28, 0.4639], ["O", "2i", 0.2249, 0.2207, 0.1749], ["O", "2i", 0.2289, 0.6956, 0.1341], ["O", "2i", 0.2961, 0.8002, 0.499], ["O", "2i", 0.2975, 0.7647, 0.8655], ["O", "2i", 0.3099, 0.3051, 0.935], ["O", "2i", 0.4581, 0.4577, 0.6987]], "relaxed_in": "r²SCAN", "starting_structure": "a measured one from the Crystallography Open Database"}, "ground_state": {"method": "r²SCAN", "program": "dft", "energy_above_hull_meV_per_atom": 9, "magnetic_order": "antiferromagnetic"}, "notes_on_the_results": {"notes": ["Electrons: 11.9 mₑ at 15° from [1−10], 42.2 at 11° from [101] and 52 at 25° from [11−1], with a harmonic mean of 23.6. Their density-of-states mass, with all bands and valleys, is 15.5 mₑ. At the edge's own wavevector, the next band of its spin lies 0.03 eV higher. Among the states within 0.1 eV of the edge, that vertical distance falls to zero.", "Holes: 16.7 mₑ at 25° from [1−1−1], 17.9 at 13° from [1−11] and 92 at 12° from [110], with a harmonic mean of 23.7. Their density-of-states mass, with all bands and valleys, is 8.68 mₑ. At the edge's own wavevector, the next band of its spin lies 0.36 eV lower. Among the states within 0.1 eV of the edge, that vertical distance falls to about 0.23 eV.", "The gap of these bands, 0.50 eV, is well under HSE06's, 1.52, but HSE06 can overstate the gaps of such compounds, so either may be the nearer.", "The real crystal may be a metal, without these band edges.", "The magnetic cell is twice as large as the crystal's primitive cell. That folds the bands, so the next band can be the same one, brought from another wavevector.", "A check of the slopes at some points suggests that the interpolation makes the electrons about 12% too heavy.", "The remaining notes are on the crystal's structure and ground state.", "Without a U, the gap in r²SCAN of a compound with moments on an open d shell can be several times too narrow."]}, "run_times": {"this_property": ["r²SCAN single point with band energies, 5 runs (50 atoms, 64 k-points, spin-polarised): from 2.4 min (bands at 58 k-points) to 8.0 min (bands at 320 k-points) on 16 vCPUs (AMD EPYC), summing to 27 min.", "BoltzTraP2, band interpolation and Boltzmann transport (50 atoms, 18 bands, 426 irreducible k-points): 12 s on 4 vCPUs (AMD EPYC).", "Together these used 7.2 vCPU-hours."]}}